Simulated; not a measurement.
{"formula": "Nb2V3Cr", "space_group": "R-3m", "property": "relaxed structure and formation energy", "method": {"name": "r²SCAN", "program": "dft", "known_error": "On alloys and other crystals with few anions or none in our tests, it missed measured formation enthalpies by 0.05 eV per atom and volumes by 1.5% on average. Its competing phases and elements may have used any of our builds. Put on one zero, their energies agreed within 0.13 meV per atom in nine of ten, but about one magnetic run in fifty ended in another state."}, "notes": ["A learned potential took the relaxation's first steps, and DFT finished it. No distortion of lower symmetry was looked for, except any that an order of spins or orbitals brings, so the crystal may be unstable against one.", "The hull is built from a list of measured and predicted phases of these elements, in the same method. Most of those were relaxed by a learned potential and then loosely by DFT, which in a few left the potential's cell as it was.", "In our tests the cohesive energies of 22 transition metals missed by 0.4 eV per atom on average, and a compound carries its elements' errors in proportion.", "The states at the Fermi level are averaged over about 0.1 eV.", "The formation energy is relative to bcc Nb, bcc V and antiferromagnetic bcc Cr.", "Our list of phases has no other structure of this formula, so none was compared.", "r²SCAN puts the magnetic metals Cr, Fe and Co too low in energy beside many of their compounds, so one that has been made can seem unstable, most of all where that element is among its competing phases. In our tests, the formation energies of CoSb, Co₂P, Zr₂Co, HfCo₂, FeGe, FeSi and Cr₃Si lay about 0.1 to 0.2 eV per atom above measured ones, but those of Pt's alloys with Cr or Fe (CrPt₃, FePt, FePt₃ and Fe₃Pt) lay about as far below."], "values": {"formation_energy_eV_per_atom": -0.051, "energy_above_hull_meV_per_atom": 0, "cohesive_energy_eV_per_atom": 5.11, "band_gap_eV": 0.0, "states_at_fermi_level_per_eV_per_atom": 0.63, "unenhanced_sommerfeld_coefficient_mJ_per_K2_per_mol_of_atoms": 1.49, "density_g_per_cm3": 7.32, "volume_Å3_per_atom": 14.77, "magnetic_order": "none", "dimensions_of_bonding": 3, "is_polar": false, "nearest_neighbours_Å": {"V–Cr": 2.48, "Nb–V": 2.9}, "neighbours": {"Nb": "9 V (3 at 2.90 and 6 at 2.94 Å), 3 Cr at 2.96 Å and 4 Nb (1 at 3.01 and 3 at 3.09 Å)", "V": "2 Cr at 2.48 Å, 4 V at 2.53 Å and 6 Nb (2 at 2.90 and 4 at 2.94 Å) [icosahedron]", "Cr": "6 V at 2.48 Å and 6 Nb at 2.96 Å [icosahedron]"}, "lowest_mixture_of_other_formulas": [{"formula": "NbV2", "space_group": "P6_3/mmc", "share_of_atoms": 0.75, "formation_energy_eV_per_atom": -0.063, "structure_is_by_analogy": true}, {"formula": "Cr", "share_of_atoms": 0.167}, {"formula": "Nb", "share_of_atoms": 0.083}], "energy_above_that_mixture_meV_per_atom": -4}, "structure": {"cell": {"a": 5.054, "c": 12.02}, "sites": [["Nb", "6c", 0, 0, 0.375], ["V", "9d", 0.5, 0, 0.5], ["Cr", "3a", 0, 0, 0]], "relaxed_in": "r²SCAN", "before_relaxation": {"source": "a calculated one from the Alexandria database", "space_group": "R-3m", "cell": {"a": 5.072, "c": 12.104}, "sites": [["Nb", "6c", 0, 0, 0.3749], ["V", "9d", 0.5, 0, 0.5], ["Cr", "3a", 0, 0, 0]]}}, "notes_on_the_results": {"notes": ["The relaxed crystal is itself among the listed phases, one from Alexandria.", "No lower state came from starting with parallel or opposed spins."]}, "run_times": {"relaxation_and_ground_state": ["The learned potential PET-OMat, first guess at the structure, which DFT may not use (6 atoms): 8 s on 4 vCPUs (AMD EPYC).", "r²SCAN single point, 18 runs: from 6 s (6 atoms, 7×7×7 k-mesh, light settings) to 51 s (12 atoms, 200 k-points, spin-polarised, light settings) on 4 vCPUs (AMD EPYC), summing to 5.2 min.", "r²SCAN single point, 8 runs (12 atoms, spin-polarised, light settings): from 16 s (242 k-points) to 40 s (200 k-points) on 16 vCPUs (AMD EPYC), summing to 3.3 min.", "r²SCAN relaxation (6 atoms, 432 k-points, 5 steps): 12 s on 4 vCPUs (AMD EPYC).", "r²SCAN relaxation, 4 runs (spin-polarised): from 11 s (6 atoms, 7×7×7 k-mesh, 7 steps) to 36 s (12 atoms, 196 k-points, 7 steps) on 16 vCPUs (AMD EPYC), summing to 87 s.", "r²SCAN single point, 2 runs (6 atoms, spin-polarised, light settings): 32 s (7×7×7 k-mesh) and 45 s (400 k-points) on 4 vCPUs (AMD EPYC).", "r²SCAN single point with band energies (6 atoms, 8×8×8 k-mesh, bands at 247 k-points): 15 s on 4 vCPUs (AMD EPYC).", "Together these used 1.7 vCPU-hours."]}}